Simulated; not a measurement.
{"material": "amorphous Ta₀.₇In₀.₃O₂.₂ on 4H-SiC", "family": "amorphous insulators on GaN and silicon carbide", "design": {"channel": "4H-SiC", "host": "Ta", "guest": "In", "share": 0.3, "nitrogen": 0}, "what": "one cell of amorphous Ta₀.₇In₀.₃O₂.₂", "formula": "In9Ta21O66", "method": "Quenched from the melt with the learned potential PET-MAD, which also gave the vibrations, and relaxed with its cell in r²SCAN (our DFT code). The gap with vibrations is from one snapshot, so its difference from the gap at rest is noisy. A gap is at Γ. It passes over one filled level for every 20 anions, and up to as many empty ones that are spread over fewer than ten atoms. The optical permittivity is from r²SCAN in VASP.", "check_against_measurements": {"summary": "Barriers for holes were compared with 18 photoemission values from three groups, mostly of simple oxides on GaN. A change of insulator within one group's values was 0.63 eV off, against 1.03 eV for predicting no change, but among the metal oxides alone it was hardly better than predicting no change. Barriers for electrons failed the same check (1.6 eV off, no better than no change), and oxynitrides, the interface's own dipole and the other properties are unchecked.", "properties": {"barrier for holes": {"bar": "missed, with an error in a change of 0.63 eV, where 0.5 was allowed and predicting no change gives 1.03", "least_change_taken_as_resolved": "0.65 eV"}}, "failed": {"barrier for electrons": "an error in a change of 1.63 eV, against a bar of 0.50 and 1.60 for predicting no change"}}, "known_limit": "Against 12 measured cases on GaN and SiC, ten of this method's conduction edges were within about 0.8 eV, as often high as low. MgO's was about 3 eV too low, and that of an oxide of Al and Ti 1.5 eV too high. So a change in the barrier for electrons between insulators was no better than predicting none.", "caveats": ["By our own rule, a cell is partly crystallised if its cations' strongest Bragg peak is over half a perfect crystal's. Glassy ones have 0.15 to 0.4 of it, and some lie between.", "The hybrid's gaps of these glasses can miss those of real films by about 2 eV either way. Silica's is 9.9 eV against a measured 8.9 (Afanas'ev and Stesmans, 2000), and MgO's barriers on GaN are 2.3 eV for holes and 0.1 for electrons, against a measured 1.2 and 2.8 (Supardan and colleagues, 2019)."], "quench_ps": 13.8, "partly_crystallised": false, "density_g_cm3": 6.37, "optical_permittivity_zz": 3.641, "gap_ev": {"r2scan": 3.788, "hse06": 4.697, "dielectric_dependent_pbe0": 5.691, "dielectric_dependent_pbe0_with_vibrations": 5.728}, "cations": {"In": {"anions_around": 5.444, "median_bond_angstrom": 2.154}, "Ta": {"anions_around": 5.429, "median_bond_angstrom": 1.953}}, "largest_force_left_ev_angstrom": 0.036, "structure_from_learned_potential": {"lattice_angstrom": [[11.534, 0.0, 0.0], [0.0, 11.534, 0.0], [0.0, 0.0, 11.534]], "sites_fractional": [["O", 0.1839, 0.4571, 0.4942], ["In", 0.1655, 0.8534, 0.4482], ["O", 0.2176, 0.2445, 0.2413], ["O", 0.1283, 0.9129, 0.6137], ["Ta", 0.6049, 0.235, 0.616], ["O", 0.0606, 0.7071, 0.5653], ["O", 0.9716, 0.9224, 0.4387], ["Ta", 0.3283, 0.3849, 0.5378], ["O", 0.6539, 0.2155, 0.7742], ["O", 0.5315, 0.3802, 0.9359], ["O", 0.2222, 0.6717, 0.3961], ["O", 0.42, 0.1901, 0.7971], ["O", 0.0156, 0.1597, 0.5556], ["O", 0.8787, 0.1424, 0.0734], ["In", 0.4744, 0.2858, 0.0867], ["Ta", 0.3077, 0.1289, 0.3292], ["O", 0.9773, 0.9712, 0.9774], ["O", 0.7657, 0.8899, 0.2293], ["Ta", 0.1784, 0.3372, 0.1169], ["O", 0.723, 0.9661, 0.001], ["O", 0.4212, 0.1214, 0.0189], ["O", 0.4837, 0.3354, 0.6164], ["Ta", 0.9903, 0.8195, 0.686], ["Ta", 0.4274, 0.724, 0.7696], ["Ta", 0.0882, 0.0756, 0.6691], ["O", 0.0228, 0.3271, 0.0755], ["O", 0.9392, 0.4853, 0.5247], ["O", 0.3522, 0.7273, 0.909], ["O", 0.1921, 0.4818, 0.1864], ["O", 0.4309, 0.0419, 0.4072], ["O", 0.5607, 0.0055, 0.1829], ["O", 0.1913, 0.8892, 0.0326], ["Ta", 0.8576, 0.9802, 0.095], ["In", 0.8523, 0.2861, 0.1788], ["O", 0.262, 0.0879, 0.6376], ["Ta", 0.5867, 0.5455, 0.8879], ["O", 0.5426, 0.7924, 0.2139], ["O", 0.9463, 0.008, 0.2395], ["Ta", 0.9253, 0.8435, 0.3044], ["O", 0.8197, 0.7455, 0.3776], ["O", 0.0868, 0.797, 0.2806], ["O", 0.4399, 0.5368, 0.8146], ["O", 0.2975, 0.9956, 0.8627], ["O", 0.5528, 0.766, 0.4656], ["Ta", 0.5937, 0.1093, 0.3176], ["O", 0.3463, 0.6661, 0.6465], ["O", 0.3162, 0.2477, 0.4499], ["O", 0.8469, 0.7895, 0.6535], ["Ta", 0.1705, 0.6456, 0.2255], ["Ta", 0.275, 0.0361, 0.0292], ["Ta", 0.7086, 0.301, 0.9038], ["O", 0.0967, 0.6749, 0.0776], ["O", 0.1818, 0.0414, 0.3894], ["O", 0.4832, 0.901, 0.9801], ["O", 0.6262, 0.9535, 0.4054], ["In", 0.389, 0.6674, 0.4704], ["Ta", 0.4916, 0.926, 0.513], ["O", 0.8591, 0.2671, 0.8825], ["In", 0.0057, 0.1014, 0.3867], ["O", 0.098, 0.1712, 0.7977], ["Ta", 0.3805, 0.0516, 0.7348], ["In", 0.373, 0.3625, 0.8315], ["O", 0.2733, 0.3824, 0.6908], ["O", 0.6605, 0.6223, 0.2805], ["Ta", 0.6585, 0.4907, 0.1859], ["In", 0.4454, 0.7451, 0.0701], ["O", 0.7622, 0.4104, 0.2901], ["In", 0.0012, 0.1759, 0.9429], ["Ta", 0.0537, 0.8126, 0.999], ["Ta", 0.6576, 0.7874, 0.322], ["O", 0.7215, 0.1644, 0.2462], ["O", 0.6156, 0.1867, 0.4574], ["O", 0.4183, 0.4958, 0.462], ["O", 0.3492, 0.8538, 0.4777], ["Ta", 0.5712, 0.0259, 0.0303], ["O", 0.1676, 0.1534, 0.0316], ["O", 0.5219, 0.0639, 0.6198], ["Ta", 0.0658, 0.5671, 0.4765], ["O", 0.9685, 0.981, 0.7324], ["O", 0.5197, 0.4208, 0.1983], ["O", 0.6315, 0.19, 0.011], ["O", 0.3039, 0.0277, 0.191], ["In", 0.8412, 0.3608, 0.4498], ["O", 0.9402, 0.2599, 0.3371], ["O", 0.4633, 0.1978, 0.2535], ["O", 0.588, 0.6915, 0.8077], ["O", 0.7401, 0.3951, 0.0657], ["O", 0.928, 0.8175, 0.1142], ["O", 0.4457, 0.8796, 0.6917], ["O", 0.7109, 0.4586, 0.8333], ["O", 0.3162, 0.6916, 0.1794], ["O", 0.3044, 0.3474, 0.0087], ["O", 0.5901, 0.5982, 0.0451], ["O", 0.7342, 0.3235, 0.5823], ["O", 0.0284, 0.7669, 0.845], ["O", 0.0328, 0.5787, 0.3201]]}, "structure_after_r2scan": {"lattice_angstrom": [[11.577, -0.035, 0.311], [-0.035, 11.55, -0.075], [0.311, -0.075, 11.49]], "sites_fractional": [["O", 0.1741, 0.4573, 0.5098], ["In", 0.1614, 0.8547, 0.4441], ["O", 0.213, 0.2443, 0.2471], ["O", 0.1229, 0.9118, 0.6114], ["Ta", 0.5979, 0.2398, 0.6116], ["O", 0.0504, 0.7077, 0.5742], ["O", 0.9602, 0.9286, 0.4428], ["Ta", 0.3178, 0.3865, 0.5466], ["O", 0.6606, 0.2186, 0.7615], ["O", 0.5385, 0.3818, 0.9267], ["O", 0.2145, 0.6693, 0.4], ["O", 0.4211, 0.1894, 0.7971], ["O", 0.0176, 0.1598, 0.5614], ["O", 0.8837, 0.141, 0.0719], ["In", 0.4789, 0.2837, 0.0806], ["Ta", 0.3035, 0.1318, 0.3341], ["O", 0.9919, 0.967, 0.9835], ["O", 0.7648, 0.8915, 0.2283], ["Ta", 0.1806, 0.3316, 0.1189], ["O", 0.7343, 0.9669, 0.0013], ["O", 0.4274, 0.1152, 0.0175], ["O", 0.4718, 0.3343, 0.619], ["Ta", 0.9901, 0.8194, 0.702], ["Ta", 0.4319, 0.7196, 0.7684], ["Ta", 0.0901, 0.0741, 0.6682], ["O", 0.0271, 0.3264, 0.0748], ["O", 0.9283, 0.4896, 0.5301], ["O", 0.3555, 0.7266, 0.9114], ["O", 0.1931, 0.4782, 0.1859], ["O", 0.424, 0.0462, 0.4091], ["O", 0.5599, 0.0056, 0.1789], ["O", 0.2004, 0.8848, 0.0453], ["Ta", 0.863, 0.9794, 0.0968], ["In", 0.8533, 0.2865, 0.1757], ["O", 0.2662, 0.0787, 0.6398], ["Ta", 0.5965, 0.5457, 0.8766], ["O", 0.5397, 0.7919, 0.2113], ["O", 0.9425, 0.0113, 0.2433], ["Ta", 0.9202, 0.8475, 0.3091], ["O", 0.8095, 0.7502, 0.3801], ["O", 0.0807, 0.7934, 0.2873], ["O", 0.4479, 0.5371, 0.8101], ["O", 0.3026, 0.9881, 0.8684], ["O", 0.5462, 0.7658, 0.4613], ["Ta", 0.5873, 0.1125, 0.3127], ["O", 0.3466, 0.6644, 0.65], ["O", 0.3039, 0.2494, 0.4573], ["O", 0.8456, 0.7864, 0.6898], ["Ta", 0.1678, 0.64, 0.2278], ["Ta", 0.2784, 0.0349, 0.0342], ["Ta", 0.7171, 0.3011, 0.8919], ["O", 0.0994, 0.6709, 0.0833], ["O", 0.1753, 0.0417, 0.3923], ["O", 0.4986, 0.8954, 0.9741], ["O", 0.6174, 0.955, 0.398], ["In", 0.3799, 0.6673, 0.4697], ["Ta", 0.4832, 0.9264, 0.5089], ["O", 0.8661, 0.2589, 0.8741], ["In", 0.999, 0.1062, 0.3913], ["O", 0.1108, 0.1689, 0.7973], ["Ta", 0.3816, 0.0495, 0.7365], ["In", 0.3795, 0.3641, 0.8287], ["O", 0.2662, 0.3869, 0.7039], ["O", 0.6655, 0.6268, 0.2647], ["Ta", 0.6626, 0.4925, 0.1719], ["In", 0.4465, 0.7452, 0.0692], ["O", 0.7668, 0.4198, 0.2779], ["In", 0.0087, 0.1781, 0.9425], ["Ta", 0.0647, 0.8103, 0.0059], ["Ta", 0.6523, 0.788, 0.3166], ["O", 0.7138, 0.1708, 0.2353], ["O", 0.6184, 0.1844, 0.4545], ["O", 0.4087, 0.495, 0.465], ["O", 0.343, 0.852, 0.4735], ["Ta", 0.5796, 0.0235, 0.0249], ["O", 0.1714, 0.1517, 0.0357], ["O", 0.519, 0.0636, 0.6163], ["Ta", 0.0605, 0.5676, 0.4848], ["O", 0.9707, 0.9837, 0.7449], ["O", 0.5259, 0.4194, 0.1924], ["O", 0.6349, 0.1895, 0.9998], ["O", 0.3047, 0.0297, 0.1949], ["In", 0.8309, 0.378, 0.4404], ["O", 0.9292, 0.2598, 0.339], ["O", 0.4597, 0.2013, 0.2547], ["O", 0.5935, 0.6908, 0.7969], ["O", 0.7457, 0.3934, 0.0538], ["O", 0.9334, 0.817, 0.1203], ["O", 0.4454, 0.8768, 0.6865], ["O", 0.7236, 0.4581, 0.8233], ["O", 0.3167, 0.687, 0.1831], ["O", 0.3122, 0.3428, 0.0118], ["O", 0.5967, 0.5966, 0.0347], ["O", 0.7123, 0.345, 0.5705], ["O", 0.0422, 0.7647, 0.8512], ["O", 0.033, 0.5704, 0.3267]]}, "run_times": ["r²SCAN and HSE06 on the channel's crystal in our DFT code (8 atoms): 8 s on 16 vCPUs (Intel Xeon).", "melt, quench and vibrations of the glass with PET-MAD, 6 runs (96 atoms): 2,368 to 2,606 s each on 4 vCPUs (AMD EPYC).", "r²SCAN relaxation of the glass in our DFT code, 6 runs (96 atoms): 243 to 528 s each on 16 vCPUs (AMD EPYC).", "levels of the glass in our DFT code, once with HSE06 and twice with dielectric-dependent PBE0, 6 runs (96 atoms): 219 to 619 s each on 16 vCPUs (AMD EPYC, Intel Xeon).", "melt and quench of the insulator on the channel with PET-MAD, 10 runs (276 atoms): 1,402 to 4,971 s each on 16 vCPUs (AMD EPYC, Intel Xeon).", "r²SCAN relaxation of the stack in our DFT code, 10 runs (372 atoms): 168 to 1,017 s each on 16 vCPUs (AMD EPYC, Intel Xeon)."]}